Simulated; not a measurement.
{"formula": "FeCr2Te4", "space_group": "C2/m", "property": "magnetic ground state among collinear orders", "method": {"name": "r²SCAN", "program": "dft", "known_error": "On metals of V to Ni other than oxides and halides in our tests, it told rightly whether a magnet has a net moment or is an antiferromagnet in 82 of 96, made strong magnets' net moments 14% too large on average, and gave moments to 13 of 22 that have no magnetic order."}, "notes": ["The moments are spins alone, and a site's is that within a sphere whose radius is about 0.4 of its atom's shortest bond.", "A label such as Te1 counts that element's sites, in the structure's order.", "The values with spin–orbit coupling rest on a further run, with no atom moved and the spins started along c. All the others leave it out.", "Moments that are too large can reverse the polarisation's sign, as they do in iron.", "In our tests r²SCAN made most magnetic metals' net moments too large, a few by over half. A weak moment can be several times too large, and even a large one may not be real."], "caution": "Some of these results are doubtful; see the notes after them.", "values": {"magnetic_order": "ferromagnetic", "kind_of_order_is_decided_in_this_method": true, "net_moment_μB_per_formula_unit": 9.77, "magnetisation_T": 0.67, "site_moments_μB": {"Fe": 3.23, "Cr": 3.28, "Te1": -0.13, "Te2": -0.08}, "spin_polarisation_at_fermi_level_percent": -35, "with_spin_orbit": {"sizes_of_spin_moments_μB": {"Fe": 3.22, "Cr": 3.29}, "net_spin_moment_μB_per_formula_unit": 9.74}, "without_it_on_the_same_k_points": {"sizes_of_spin_moments_μB": {"Fe": 3.23, "Cr": 3.28}, "net_spin_moment_μB_per_formula_unit": 9.75}, "list_of_orders": [{"order": "parallel spins", "energy_meV_per_magnetic_atom": 0}, {"order": "spins opposed in none of the Cr–Fe pairs at 3.02 Å, none of the Cr–Cr pairs at 3.93 Å and all at 4.16 Å", "energy_meV_per_magnetic_atom": 17.8}, {"order": "spins opposed in none of the Cr–Fe pairs at 3.02 Å, 1/4 of the Cr–Cr pairs at 3.93 Å and 1/4 at 4.16 Å", "energy_meV_per_magnetic_atom": 27}, {"order": "spins opposed in all of the Cr–Fe pairs at 3.02 Å, all of the Cr–Cr pairs at 3.93 Å and none at 4.16 Å", "energy_meV_per_magnetic_atom": 40}, {"order": "Cr opposed to Fe (spins opposed in all of the Cr–Fe pairs at 3.02 Å, none of the Cr–Cr pairs at 3.93 Å and none at 4.16 Å)", "energy_meV_per_magnetic_atom": 51}]}, "structure": {"cell": {"a": 13.921, "b": 4.091, "c": 6.973, "beta": 120.54}, "sites": [["Fe", "2a", 0, 0, 0], ["Cr", "4i", 0.2518, 0, 0.2612], ["Te", "4i", 0.1256, 0, 0.4597], ["Te", "4i", 0.3718, 0, 0.0381]], "relaxed_in": "r²SCAN", "starting_structure": "a calculated one from the Materials Cloud three-dimensional crystals database, as copied in the data set Massive Atomic Diversity"}, "ground_state": {"method": "r²SCAN", "program": "dft", "energy_above_hull_meV_per_atom": 52}, "notes_on_the_results": {"notes": ["By their coarse meshes of k-points, the list's energies can be several meV off.", "The polarisation is averaged over about 0.1 eV, and is negative since it favours the minority spin.", "This is the lowest state found from 19 collinear starts. The list's distances and energies, per Fe or Cr atom, are from rougher runs with fewer k-points, on the structure relaxed from parallel spins. With the two compared states relaxed and with the full k-points, the best other state lies 16.0 meV per Fe or Cr atom higher. The list leaves out further states, from +45 up."]}}